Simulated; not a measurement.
{"reaction": "[Cd(C₂HO₄)(H₂O)₅]⁺ ⇌ [Cd(C₂O₄)(H₂O)₄] + H₂O + H⁺", "what": "Loss of a proton from Cd(II) with 1 × oxalate, at a net charge of +1", "ligand": {"name": "oxalate", "as_a_neutral_molecule": "C₂H₂O₄", "SMILES_without_its_movable_protons,_and_with_its_donors_numbered": "[O-:1]C(=[O:2])C([O-:3])=[O:4]"}, "about": "An equilibrium in water at 25 °C and infinite dilution, of the sort that decides what wet etches, cleans and polishes dissolve and keep in solution. A complex here has one central atom, and is given in its lowest form found, with whatever number of bound waters that has. Ions and ligands are crossed to fill series, so many of these species would really precipitate, polymerise or react further, or form too slowly to be seen, and none of that is considered.", "series": ["Loss of a proton from M(II) with 1 × oxalate, at a net charge of +1", "Loss of a proton from Cd(II) with 1 × L, at a net charge of +1", "Loss of a proton from Cd(II) with n × oxalate, at a net charge of +3 − 2n", "Loss of a proton from Cd(II) with 1 × oxalate, at a net charge of q"], "method": {"solvent": "There are two models of the water, both inside a continuum. The fuller one gives each solute 12 explicit outer waters, beyond any that are bound to its centre. The other has no outer waters. The continuum has no hydrogen bonds, and hydrates small or highly charged ions too weakly, so without outer waters a reaction that neutralises charge is often too favourable by many powers of ten.", "structures": "The learned potential OrbMol-v2, with a cheap continuum and corrections from DFT, searched the number of bound waters, the donors, the protons' places, the shape and the conformation. The lowest forms were then relaxed in B3LYP-D4 by PySCF, in C-PCM water with SMD's radii, with def2-SVP on H to F, def2-TZVP on heavier atoms (less the main groups' f functions), and diffuse functions on N, chalcogens and halogens. They were ranked by their free energy in ωB97M-V, the main method, less 8 kJ/mol for each bound water, which is our estimate of its gain from outer waters. The lowest was given outer waters, as were any close second and any likely form with one or two more bound waters, which may last only among outer ones. The lowest of those was then taken, by that method and the potential's vibrations, or by DFT's own where those were in doubt. It's used in every method. The model with no outer waters uses the form from which that cluster was begun, which needn't be its own lowest. Except under its clusters, a species is described below as it is with no outer waters.", "outer_waters": "The learned potential searched about 250 arrangements of the outer waters on that form, and B3LYP-D4 relaxed the whole of the likeliest cluster in which the solute keeps its protons and ligands. Its vibrations are from one-sided differences of DFT's forces, less the potential's estimate of their anharmonic error. A solute X has the chemical potential of X(H₂O)₁₂, less that of (H₂O)₁₂ at a twelfth of the liquid's concentration. One minimum so stands for the liquid's many arrangements. Bound waters may come off as it relaxes, which leaves more than 12 outer ones, and those further ones are subtracted at water's own chemical potential. The solute's conformation isn't searched again among the waters, so it may keep an inner hydrogen bond that they would really open. A free ligand, or an ion with only water's ligands, usually has the mean of two or three independent searches. Any CCSD(T) value with outer waters is ωB97M-V's, plus what CCSD(T) changes in the reaction without them, in which each proton is for this counted as H₃O⁺ less H₂O. There is none if a species has another form among the waters.", "free_energies": "All methods share the terms for nuclear motion: a rigid rotor with B3LYP-D4's unscaled harmonic vibrations, from differences of its forces, with Grimme's free-rotor entropy for modes under about 100 cm⁻¹. Small imaginary wavenumbers, which waters' nearly free turns often give, count as real. The terms include the spin's multiplicity and the symmetry number, which for a complex and its clusters is that of its donors on the nearest ideal polyhedron, halved if it's chiral and its ligand isn't. A linear complex has the whole molecule's, if that is larger. Other forms, conformers and orbital degeneracy aren't counted. Solutes are at 1 mol/L, and water is the pure liquid.", "energies": "Final energies are single points by PySCF, in the def2-TZVPD basis with density fitting, in SMD's continuum of water at 25 °C, with SMD18's radii for Br and I and at least 2 Å for each metal. Elements past Kr have def2's scalar-relativistic core potentials, and there is no other relativity, no spin–orbit coupling and no counterpoise correction. The second continuum is C-PCM, with 1.2 times the van der Waals radii (1.32 Å for H, and at least 2.4 Å for metals) and no surface tensions. The values in a vacuum are on the same structures. There most ions with two or more negative charges don't bind their last electrons, which only the basis holds in. CCSD(T) is a composite estimate of its basis limit in a vacuum, with ωB97M-V's solvation energy added: Hartree–Fock in quadruple zeta, MP2's correlation extrapolated from triple and quadruple zeta (both by PySCF), and Psi4's DLPNO-CCSD(T) less its local MP2 in triple zeta, with its normal cut-offs, but for a tight one on pairs and looser ones on triples. The bases are jun-cc-pV(n+d)Z for H, B to F and Al to Cl, cc-pwCVnZ for the d block, and aug-cc-pwCVnZ less its highest diffuse shell for the heavier p block, with core potentials from Cu on. The d block's outer cores and the heavier p block's d shells are correlated, and other cores are frozen. On 14 small reactions of ours, the local approximation was 0.014 eV (0.6% of their mean size) from canonical CCSD(T) on average, and at most 0.04 eV (3%), and bound every complex a little too weakly.", "water": "With outer waters, a water molecule's chemical potential is the step from (H₂O)₁₂ to (H₂O)₁₃, by the means of about 16 searches of each. Without them, it's that of one molecule in the continuum, at 55.34 mol/L.", "protons": "With outer waters, the proton's chemical potential is calculated, as the step from (H₂O)₁₂ to H⁺(H₂O)₁₂. Without them it isn't calculated: its hydration free energy is −1112.5 kJ/mol, which Tissandier and colleagues derived from measurements (as given by Kelly, Cramer and Truhlar, J. Phys. Chem. B 111, 408).", "properties": "Charges, spins and Wiberg's bond orders are of ωB97M-V's orbitals in SMD, in intrinsic atomic orbitals that are built on the free atoms' Hartree–Fock orbitals. The frontier levels are that calculation's too, where the lowest empty one is often a diffuse state, and the dipole is about the centre of mass.", "tests": "Of 464 species that were searched again with twice the starts, 13 came out over 14 kJ/mol lower with outer waters, which is 2.5 powers of ten in a constant, and 13 as much higher. The largest fall was 25 kJ/mol. Of 925 searches of outer waters on ions that had several, 1 ended over 25 kJ/mol above their middle one, or the lower of two. Such a stray is left out, but wouldn't be noticed in a complex with a ligand, which nearly always has only one. In 189 reactions with no outer waters, ωB97M-V/def2-QZVPPD was 2.9 kJ/mol from the main method on average (4.2% of their free energies' mean size). In 189 reactions with no outer waters, ωB97M-V by Psi4 was 0.9 kJ/mol from the main method on average (1.3% of their free energies' mean size).", "runs": "The runs below include those on rival forms, whose warnings needn't apply to the forms that are used."}, "results": [{"model": "with 12 outer waters", "equation": "[Cd(C₂HO₄)(H₂O)₅]⁺ ⇌ [Cd(C₂O₄)(H₂O)₄] + H₂O + H⁺", "known_error": "Against 183 pKa values of complexes and oxoacids that were measured, or follow from measured constants, ωB97M-V's values with 12 outer waters were 1.6 powers of ten off on average (26% of their mean size), with a mean error of −0.3. The other methods' average misses were: PBE0-D3(BJ) 2.2, r²SCAN-D4 2.6, CCSD(T) 2.1 (on 81). Between like-charged cases that differ only in the ion or the ligand, the 1548 changes were off by 55% of their measured mean size, and 90% of the 1221 of a power of ten or more had the right sign. Within one oxidation state, the 563 changes were off by 80% of their measured mean size, and 85% of the 362 of a power of ten or more had the right sign. The check of ωB97M-V, whose marks were 2 powers of ten, 50% and 85%, was missed. For the 50 with this case's charges, the mean error was −0.1, with a standard deviation of 2.5. For the 7 with this ion, the mean error was −0.4, with a standard deviation of 1.8. Too few have this ligand to give an error for those.", "scatter": "Independent searches of one solute's outer waters scatter by about 6 kJ/mol, which here is a standard deviation of about 1.4 in the value.", "pKa": {"ωB97M-V": 0.4, "PBE0-D3(BJ)": -0.6, "r²SCAN-D4": -1.0, "CCSD(T)": 0.2}, "agreement": "The 4 methods differ in sign, and span 1.4. They share the structures and the model of the water, whose errors aren't in that spread."}, {"model": "with no outer waters", "equation": "[Cd(C₂HO₄)(H₂O)₅]⁺ ⇌ [Cd(C₂O₄)(H₂O)₄] + H₂O + H⁺", "known_error": "Against 184 pKa values of complexes and oxoacids that were measured, or follow from measured constants, ωB97M-V's values with no outer waters were 3.7 powers of ten off on average (61% of their mean size), with a mean error of −1.6. The other methods' average misses were: PBE0-D3(BJ) 3.7, r²SCAN-D4 3.6, LC-ωPBE-D3(BJ) 3.8, CCSD(T) 4.3 (on 98). Between like-charged cases that differ only in the ion or the ligand, the 1583 changes were off by 91% of their measured mean size, and 87% of the 1256 of a power of ten or more had the right sign. Within one oxidation state, the 564 changes were off by 118% of their measured mean size, and 85% of the 363 of a power of ten or more had the right sign. The check of ωB97M-V, whose marks were 2 powers of ten, 50% and 85%, was missed. For the 50 with this case's charges, the mean error was −2.6, with a standard deviation of 3.1. For the 7 with this ion, the mean error was +0.0, with a standard deviation of 1.5. Too few have this ligand to give an error for those.", "pKa": {"ωB97M-V": -1.1, "PBE0-D3(BJ)": 1.9, "r²SCAN-D4": 1.2, "LC-ωPBE-D3(BJ)": 0.9, "CCSD(T)": 0.3}, "agreement": "The 5 methods differ in sign, and span 3.0, or 273% of ωB97M-V's value. They share the structures and the model of the water, whose errors aren't in that spread.", "in_another_continuum": {"ωB97M-V in C-PCM": 0.9}}], "free_energy's_parts_kJ_per_mol": {"ωB97M-V energy in a vacuum": 1153.9, "ωB97M-V SMD solvation": 31.8, "the protons' cited hydration": -1112.5, "B3LYP-D4 nuclear motion, with spin and symmetry": -79.5, "total with no outer waters": -6.3, "ωB97M-V change to the model with outer waters": 8.6, "total with 12 outer waters": 2.3}, "species": [{"species": "[Cd(C₂HO₄)(H₂O)₅]⁺", "spin": "singlet", "coordination_number": 6, "shape": "octahedral", "opposite_each_other": ["H₂O and H₂O", "H₂O and H₂O", "H₂O and carboxyl O of C₂HO₄"], "bonds_to_the_centre": [{"donor": "carboxyl O of C₂HO₄", "B3LYP-D4_lengths_Å": [2.296], "ωB97M-V_bond_orders": [0.12]}, {"donor": "H₂O", "B3LYP-D4_lengths_Å": [2.333, 2.34, 2.343, 2.352, 2.357], "ωB97M-V_bond_orders": [0.12, 0.1, 0.1, 0.1, 0.1]}], "ωB97M-V_charges_e": {"Cd": 1.59, "C₂HO₄": -0.83, "H₂O, on average": 0.05}, "the_ligands'_movable_protons_are_on": {"carboxyl O": 1}, "most_positive_proton": {"on": "O", "ωB97M-V_charge_e": 0.433, "B3LYP-D4_bond_length_Å": 0.971}, "ωB97M-V_levels_eV": {"highest filled": -10.343, "lowest empty": 0.312}, "ωB97M-V_dipole_D": 18.61, "ωB97M-V_SMD_solvation_energy_kJ_per_mol": -407.7, "CCSD_T1_diagnostic": 0.0133, "B3LYP-D4_zero_point_energy_kJ_per_mol": 414.9, "symmetry_number": 4, "searched": {"relaxations by the learned potential": 220, "constitutions ranked by DFT": 31, "forms that DFT began to relax": 9}, "other_forms": [{"form": "[Cd(C₂HO₄)(H₂O)₆]⁺", "spin": "singlet", "shape": "pentagonal bipyramidal", "donors": {"carboxyl O of C₂HO₄": 1, "H₂O": 6}, "the_ligands'_movable_protons_are_on": {"carboxyl O": 1}, "free_energy_above_it_with_no_outer_waters_kJ_per_mol": {"ωB97M-V": 8.6, "PBE0-D3(BJ)": 12.7, "r²SCAN-D4": 5.9, "LC-ωPBE-D3(BJ)": 14.8}}, {"form": "[Cd(C₂HO₄)(H₂O)₄]⁺", "spin": "singlet", "shape": "octahedral", "donors": {"carboxyl O of C₂HO₄": 2, "H₂O": 4}, "the_ligands'_movable_protons_are_on": {"carboxyl O": 1}, "free_energy_above_it_with_no_outer_waters_kJ_per_mol": {"ωB97M-V": -4.9, "PBE0-D3(BJ)": -2.5, "r²SCAN-D4": -0.5, "LC-ωPBE-D3(BJ)": -7.3}}], "B3LYP-D4_atoms_Å": "Cd 0.000 0.000 0.000; O -0.586 0.543 -2.152; C 0.212 0.908 -3.050; O 1.456 1.019 -2.996; C -0.430 1.276 -4.424; O -1.619 1.223 -4.648; O 0.451 1.656 -5.336; O 2.249 0.336 -0.522; O -2.235 -0.527 0.453; O 0.257 -2.270 -0.556; O -0.376 2.236 0.644; O 0.470 -0.410 2.259; H 1.344 1.622 -4.926; H 2.632 1.082 -0.033; H 2.144 0.647 -1.460; H -2.780 -0.499 -0.350; H -2.646 0.114 1.057; H 1.171 -2.576 -0.439; H -0.279 -2.858 0.002; H -0.505 2.805 -0.133; H 0.387 2.619 1.109; H 1.339 -0.060 2.518; H 0.520 -1.362 2.443", "forms_compared_with_outer_waters": {"about": "Each is from its own search, and as DFT left it. Their free energies are by ωB97M-V and the learned potential's vibrations, and are unsure by about 10 kJ/mol. ", "forms": [{"form": "[Cd(C₂HO₄)(H₂O)₅]⁺", "spin": "singlet", "shape": "octahedral", "donors": {"carboxyl O of C₂HO₄": 1, "H₂O": 5}, "the_ligands'_movable_protons_are_on": {"carboxyl O": 1}, "free_energy_kJ_per_mol": 0}, {"form": "[Cd(C₂HO₄)(H₂O)₆]⁺", "spin": "singlet", "shape": "capped trigonal prismatic", "donors": {"carboxyl O of C₂HO₄": 1, "H₂O": 6}, "the_ligands'_movable_protons_are_on": {"carboxyl O": 1}, "free_energy_kJ_per_mol": 12}]}, "its_clusters_with_outer_waters": [{"hydrogen_bonds_given_to_the_outer_waters": 9, "hydrogen_bonds_taken_from_them": 5, "ωB97M-V_charge_on_them_e": 0.36, "B3LYP-D4_bonds_to_the_centre_Å": {"carboxyl O of C₂HO₄": [2.352], "H₂O": [2.308, 2.332, 2.337, 2.353, 2.389]}, "ωB97M-V_chemical_potential_less_that_with_no_outer_waters_kJ_per_mol": -16.5}], "the_first_cluster's_B3LYP-D4_atoms_Å": "Cd 0.000 0.000 0.000; O -0.669 0.726 -2.134; C 0.048 1.152 -3.071; O 1.284 1.328 -3.093; C -0.705 1.506 -4.388; O -1.904 1.377 -4.515; O 0.073 1.958 -5.353; O 2.177 0.506 -0.682; O -2.278 -0.561 0.450; O 0.213 -2.106 -1.026; O -0.607 2.052 0.928; O 0.591 -0.714 2.114; H 0.996 1.973 -5.017; H 2.615 1.202 -0.134; H 2.023 0.880 -1.586; H -2.820 -0.110 -0.248; H -2.478 -0.102 1.303; H 0.963 -2.629 -0.656; H -0.578 -2.617 -0.749; H -1.281 2.536 0.382; H 0.103 2.706 1.165; H 1.549 -0.571 2.310; H 0.434 -1.684 2.208; O 3.837 -1.566 0.202; H 3.270 -2.369 0.239; H 3.293 -0.906 -0.280; O -4.451 1.637 -5.673; H -4.572 1.133 -6.492; H -3.494 1.583 -5.479; O 2.064 -3.672 0.317; H 2.215 -4.579 0.011; H 1.429 -3.734 1.072; O -5.415 0.494 -3.352; H -5.615 -0.439 -3.520; H -5.123 0.855 -4.225; O 1.324 3.809 1.581; H 1.271 4.075 2.511; H 2.138 3.250 1.514; O -2.418 0.979 2.710; H -2.001 0.538 3.465; H -1.686 1.458 2.255; O -2.571 3.226 -0.520; H -2.996 2.422 -0.910; H -3.239 3.609 0.067; O 0.074 -3.414 2.160; H -0.740 -3.473 1.601; H -0.113 -3.906 2.974; O -1.942 -3.222 0.345; H -2.263 -2.289 0.429; H -2.717 -3.773 0.161; O 3.274 -0.264 2.484; H 3.600 -0.830 1.731; H 3.749 -0.553 3.278; O -3.349 0.836 -1.589; H -2.504 0.771 -2.085; H -4.083 0.683 -2.236; O 3.395 2.105 1.174; H 3.459 1.325 1.781; H 4.302 2.415 1.033"}, {"species": "[Cd(C₂O₄)(H₂O)₄]", "spin": "singlet", "coordination_number": 6, "shape": "octahedral", "opposite_each_other": ["H₂O and H₂O", "H₂O and carboxyl O of C₂O₄", "H₂O and carboxyl O of C₂O₄"], "bonds_to_the_centre": [{"donor": "carboxyl O of C₂O₄", "B3LYP-D4_lengths_Å": [2.272, 2.274], "ωB97M-V_bond_orders": [0.12, 0.12]}, {"donor": "H₂O", "B3LYP-D4_lengths_Å": [2.342, 2.345, 2.376, 2.377], "ωB97M-V_bond_orders": [0.1, 0.1, 0.09, 0.09]}], "ωB97M-V_charges_e": {"Cd": 1.59, "C₂O₄": -1.83, "H₂O, on average": 0.06}, "most_positive_proton": {"on": "O", "ωB97M-V_charge_e": 0.432, "B3LYP-D4_bond_length_Å": 0.971}, "ωB97M-V_levels_eV": {"highest filled": -9.617, "lowest empty": 0.412}, "ωB97M-V_dipole_D": 26.51, "ωB97M-V_SMD_solvation_energy_kJ_per_mol": -345.0, "CCSD_T1_diagnostic": 0.0144, "B3LYP-D4_zero_point_energy_kJ_per_mol": 318.8, "symmetry_number": 2, "searched": {"relaxations by the learned potential": 660, "constitutions ranked by DFT": 83, "forms that DFT began to relax": 16}, "other_forms": [{"form": "[Cd(C₂O₄)(H₂O)₅]", "spin": "singlet", "shape": "pentagonal bipyramidal", "donors": {"carboxyl O of C₂O₄": 2, "H₂O": 5}, "free_energy_above_it_with_no_outer_waters_kJ_per_mol": {"ωB97M-V": 3.5, "PBE0-D3(BJ)": 8.7, "r²SCAN-D4": 1.3, "LC-ωPBE-D3(BJ)": 10.5}}, {"form": "[Cd(C₂O₄)(H₂O)₃]", "spin": "singlet", "shape": "trigonal bipyramidal", "donors": {"carboxyl O of C₂O₄": 2, "H₂O": 3}, "free_energy_above_it_with_no_outer_waters_kJ_per_mol": {"ωB97M-V": 5.8, "PBE0-D3(BJ)": 2.6, "r²SCAN-D4": 8.8, "LC-ωPBE-D3(BJ)": 1.4}}], "B3LYP-D4_atoms_Å": "Cd 0.000 0.000 0.000; O 0.788 -2.113 -0.278; C 2.051 -2.227 -0.402; O 2.660 -3.297 -0.562; C 2.900 -0.894 -0.349; O 2.258 0.195 -0.189; O 4.133 -0.985 -0.466; O -0.456 2.274 0.345; O -2.257 -0.622 0.068; O -0.464 0.437 -2.289; O -0.015 -0.188 2.369; H -0.688 2.715 -0.489; H 0.322 2.755 0.675; H -2.507 -0.953 0.947; H -2.849 0.131 -0.094; H 0.336 0.742 -2.747; H -0.719 -0.378 -2.752; H 0.875 -0.382 2.707; H -0.269 0.645 2.798", "forms_compared_with_outer_waters": {"about": "Each is from its own search, and as DFT left it. Their free energies are by ωB97M-V and the learned potential's vibrations, and are unsure by about 10 kJ/mol. ", "forms": [{"form": "[Cd(C₂O₄)(H₂O)₄]", "spin": "singlet", "shape": "octahedral", "donors": {"carboxyl O of C₂O₄": 2, "H₂O": 4}, "free_energy_kJ_per_mol": 0}, {"form": "[Cd(C₂O₄)(H₂O)₅]", "spin": "singlet", "shape": "capped trigonal prismatic", "donors": {"carboxyl O of C₂O₄": 2, "H₂O": 5}, "free_energy_kJ_per_mol": 12}]}, "its_clusters_with_outer_waters": [{"hydrogen_bonds_given_to_the_outer_waters": 8, "hydrogen_bonds_taken_from_them": 6, "ωB97M-V_charge_on_them_e": 0.14, "B3LYP-D4_bonds_to_the_centre_Å": {"carboxyl O of C₂O₄": [2.297, 2.325], "H₂O": [2.31, 2.35, 2.356, 2.363]}, "ωB97M-V_chemical_potential_less_that_with_no_outer_waters_kJ_per_mol": -24.0}], "the_first_cluster's_B3LYP-D4_atoms_Å": "Cd 0.000 0.000 0.000; O 0.457 -2.248 -0.131; C 1.523 -2.582 -0.741; O 1.841 -3.743 -1.052; C 2.495 -1.410 -1.128; O 2.194 -0.254 -0.727; O 3.501 -1.690 -1.821; O 0.352 2.272 0.226; O -2.282 0.168 0.559; O -0.686 0.058 -2.247; O 0.314 -0.043 2.342; H 0.211 2.756 -0.630; H -0.326 2.575 0.866; H -2.665 -0.717 0.784; H -2.753 0.501 -0.245; H 0.002 0.456 -2.839; H -0.898 -0.844 -2.607; H -0.171 -0.841 2.684; H -0.209 0.724 2.646; O -1.358 -2.392 -3.169; H -2.167 -2.361 -3.701; H -1.596 -2.910 -2.361; O -3.050 -2.349 1.242; H -3.962 -2.618 1.428; H -2.717 -2.949 0.526; O -1.742 -3.632 -0.741; H -0.936 -3.124 -0.458; H -1.400 -4.553 -0.760; O -1.520 2.168 2.296; H -2.161 2.685 2.806; H -2.039 1.509 1.782; O 1.156 1.340 -3.764; H 2.088 0.979 -3.753; H 0.921 1.427 -4.700; O 0.004 -5.809 -0.854; H 0.154 -6.285 -0.024; H 0.687 -5.093 -0.865; O 3.612 -3.472 -3.894; H 2.822 -4.034 -3.906; H 3.518 -2.920 -3.079; O 3.775 -1.536 -5.832; H 2.970 -1.542 -6.371; H 3.668 -2.293 -5.202; O 0.208 3.430 -2.210; H -0.694 3.577 -2.535; H 0.576 2.725 -2.794; O 3.655 0.329 -3.766; H 3.706 -0.250 -4.563; H 3.699 -0.308 -3.018; O -1.025 -2.268 3.116; H -1.809 -2.335 2.520; H -1.388 -2.240 4.014; O -3.138 1.170 -1.829; H -3.107 2.138 -1.810; H -2.240 0.886 -2.130"}], "run_times": ["a search by a learned potential (OrbMol-v2, with a cheap continuum), with single points and forces by B3LYP-D4 in C-PCM water in PySCF, 3 runs (22 to 26 atoms): 533 to 696 s each on 16 vCPUs (AMD EPYC).", "relaxation of the likeliest forms by B3LYP-D4 in C-PCM water, in PySCF, 7 runs (19 to 26 atoms): 220 to 1,057 s each on 8 vCPUs (AMD EPYC).", "a search by a learned potential (OrbMol-v2, with a cheap continuum), with single points by B3LYP-D4 in C-PCM water in PySCF (3 atoms): 18 s on 8 vCPUs (AMD EPYC).", "relaxation of the likeliest forms by B3LYP-D4 in C-PCM water, in PySCF (3 atoms): 17 s on 4 vCPUs (AMD EPYC).", "vibrations by B3LYP-D4 in C-PCM water, in PySCF (3 atoms): 5 s on 4 vCPUs (AMD EPYC).", "def2-TZVPD single points in PySCF, in four functionals in SMD water, and in ωB97M-V also in C-PCM and a vacuum, 11 runs (3 to 23 atoms): 11 to 1,114 s each on 4 vCPUs (AMD EPYC, Intel Xeon).", "def2-TZVPD single points in PySCF, in four functionals in SMD water, and in ωB97M-V also in C-PCM and a vacuum, 3 runs (25 to 26 atoms): 525 to 686 s each on 8 vCPUs (AMD EPYC).", "vibrations by B3LYP-D4 in C-PCM water, in PySCF, 9 runs (16 to 26 atoms): 288 to 1,210 s each on 16 vCPUs (AMD EPYC, Intel Xeon).", "a search of outer waters by a learned potential (OrbMol-v2, with a cheap continuum), 4 runs (55 to 62 atoms): 1,152 to 1,342 s each on 32 vCPUs (AMD EPYC).", "relaxation with outer waters by B3LYP-D4 in C-PCM water, in PySCF, 3 runs (55 to 59 atoms): 866 to 1,325 s each on 16 vCPUs (AMD EPYC).", "def2-TZVPD single points in PySCF, in three functionals in SMD water, 4 runs (55 to 62 atoms): 1,001 to 1,069 s each on 32 vCPUs (AMD EPYC, Intel Xeon).", "relaxation with outer waters by B3LYP-D4 in C-PCM water, in PySCF (62 atoms): 913 s on 32 vCPUs (AMD EPYC).", "vibrations with outer waters by B3LYP-D4 in C-PCM water, in PySCF, 6 runs (55 to 59 atoms): 1,380 to 2,305 s each on 32 vCPUs (AMD EPYC).", "a search by a learned potential (OrbMol-v2, with a cheap continuum), with single points by B3LYP-D4 in C-PCM water in PySCF (22 atoms): 395 s on 16 vCPUs (AMD EPYC)."]}